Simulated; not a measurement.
{"formula": "Li2Mg2(SO4)3", "space_group": "Pbcn", "property": "point defect", "of": {"defect": "Ni on Mg's site"}, "method": {"name": "r²SCAN supercell at one k-point, searched from several starting structures in PBEsol, corrected for its size, and set against HSE06's band edges", "program": "VASP 6.6.1, with our DFT code for the band edges and the permittivity, and pydefect 0.10.1 for the correction", "known_error": "Twenty-nine levels of Ti to Cu, nearly all in tetrahedral semiconductors, were 0.2 eV from measured ones on average, but both in gaps of over 3.5 eV were 0.8 too high; formation energies were 0.5 eV off for Schottky and Frenkel pairs, nearly all in halides, and a like calculation of neutral oxygen vacancies was 0.8 eV off."}, "notes": ["Charges from +2 to −4 were calculated, in a supercell of 76 atoms whose images lie 8.6 Å apart. There, at one mean-value k-point, away from Γ, VASP relaxed 43 defect structures with PBEsol, and then, with r²SCAN, the best at each charge that the defect held. A relaxation stops, often at its first step in the second functional, once it is predicted to gain under 4 meV more in the first or 8 meV in the second, and that gain is counted. One that runs out of steps may have up to 50 meV left. The size correction (after Kumagai and Oba) uses a static permittivity of 5.2 to 5.5 by axis.", "The remaining notes are on the crystal's structure and ground state.", "The gap in r²SCAN is typically 20 to 30% too narrow, by our tests."], "caution": "Some of these results are doubtful; see the notes after them.", "structure": {"cell": {"a": 12.143, "b": 8.56, "c": 8.707}, "sites": [["Li", "8d", 0.1808, 0.2146, 0.2233], ["Mg", "8d", 0.1106, 0.2542, 0.5417], ["S", "4c", 0, 0.4528, 0.25], ["S", "8d", 0.1484, 0.1049, 0.8953], ["O", "8d", 0.0353, 0.1483, 0.9305], ["O", "8d", 0.0629, 0.4535, 0.6412], ["O", "8d", 0.0786, 0.3491, 0.332], ["O", "8d", 0.16, 0.0672, 0.3925], ["O", "8d", 0.1819, 0.1671, 0.7432], ["O", "8d", 0.2226, 0.1697, 0.015]], "relaxed_in": "r²SCAN", "starting_structure": "a measured one from the Crystallography Open Database"}, "values": {"stable_charges": null, "transition_levels": null, "formation_energy_with_fermi_level_at_valence_band_top_eV": null, "formation_energy_with_fermi_level_in_mid_gap_eV": null}, "ground_state": {"method": "r²SCAN", "program": "our DFT code", "energy_above_hull_meV_per_atom": 0, "magnetic_order": "none"}, "notes_on_the_results": {"notes": ["The band edges are HSE06's, by our DFT code, 7.8 eV apart. Aligned by the mean electrostatic potential, HSE06's valence-band top lies 0.87 eV below r²SCAN's, and its conduction-band bottom 0.40 eV above r²SCAN's, whose gap is 6.50 eV with the supercell's settings. Unless it is said below, a deep level stays put while those edges move, so its depth changes by that edge's shift.", "The defect's levels aren't settled, since at a charge of +1 a run didn't finish or didn't settle.", "The study goes on without counting those runs of the defect, so none of the numbers below is settled. As the Fermi level rises through the gap, the defect's charge goes from +1 to 0, then −1, then −3. (+1/0) lies 0.68 eV above the valence-band top and 7.08 eV below the conduction-band bottom. (0/−1) lies 5.67 eV above the valence-band top and 2.10 eV below the conduction-band bottom. (−1/−3) lies 5.81 eV above the valence-band top and 1.96 eV below the conduction-band bottom. It takes more than one electron at once (negative U), and there the charge −2 lies 0.10 eV higher.", "At a charge of 0, with two unpaired electrons and 88% of the atoms' spin on one Ni, it has 6 O at 2.01 to 2.13 Å, where Mg had 6 O at 2.00 to 2.15 Å. At a charge of −1, with one unpaired electron and 93% of the atoms' spin on one Ni, it has 5 O at 2.02 to 2.19 Å, where Mg had 6 O at 2.00 to 2.15 Å (of which 1 O is now 2.84 Å away), and 2 O atoms have moved 0.7 to 0.8 Å away from the defect's site. At a charge of +1, with three unpaired electrons and 66% of the atoms' spin on one Ni, it has 6 O at 1.96 to 2.10 Å, where Mg had 6 O at 2.00 to 2.15 Å. At a charge of −3, with one unpaired electron and 86% of the atoms' spin on one Ni, it has 2 O at 1.88 to 2.01 Å and 1 S at 2.04 Å, where Mg had 6 O at 2.00 to 2.15 Å (of which 5 O are now 3.00 to 4.37 Å away), and lies 2.3 Å off the site, and one Li atom has moved 2.6 Å towards the defect's site.", "Formation energy, not settled: 0.28 eV with the Fermi level in mid-gap (−0.40 eV at the valence-band top and −5.73 eV at the conduction-band bottom), under the conditions of growth that favour the defect most, with chemical potentials, counted from the elements at 0 K, of −1.23 eV for Ni and −5.55 eV for Mg, in equilibrium with solid NiSO₄ from the Materials Project and solid Li₂Ni(SO₄)₂. Where the energy is below zero, the defect would form until it had moved the Fermi level.", "At a charge of −1 the defect can capture a hole from the valence-band top, which frees 5.67 eV. Its luminescence isn't settled, since its levels aren't, so these numbers are only for information. The atoms then move, by 5.5 amu^½ Å in mass-weighted distance, and give 1.36 eV to phonons, so the emission peaks at 4.32 eV. Of that relaxation, 0.47 eV is the correction for the cell's size, mostly for the ions' polarisation beyond it. The motion and its forces are only those within the cell. By the forces that set off that motion, the phonons' mean energy is 69 meV, and so the Huang–Rhys factor is 20. That makes the band 0.72 eV wide at half its height in the cold, and 0.77 eV at 300 K. The two states' parabolas cross 3.4 eV up, which is the classical barrier to capture without light. Any error in HSE06's gap passes into these energies.", "At a charge of +1, −3 and −4 at least one starting structure didn't settle, or rearranged the whole cell, and is left out. Where Ni has a partly filled d or f shell, its levels are less sure, since r²SCAN misplaces such a shell. At a charge of +2 a state with two unpaired electrons lay lowest in PBEsol, but had some of its charge in a band. So the one that was kept, with no unpaired electrons, may be an excited state, and that charge more stable than it seems.", "At a charge of −3 it has moved so far that it is really an interstitial beside a vacancy. An electron that might trap itself beside it wasn't sought. Only the nearest neighbours are listed, so longer bonds may be left out."]}, "run_times": {"this_property": ["Our DFT code, r²SCAN single point (76 atoms, 18 k-points): 9 s on 16 vCPUs (AMD EPYC).", "Our DFT code, HSE06 single point (76 atoms, 8 k-points): 5.8 min on 32 vCPUs (Intel Xeon).", "Our DFT code, r²SCAN single point with band energies (76 atoms, 24 k-points, bands at 4 k-points): 12 s on 16 vCPUs (AMD EPYC).", "Our DFT code, r²SCAN DFPT Γ-point phonons, permittivity and Born charges with their ground state (76 atoms, 18 k-points, further k-points of its own for the field's response): 9.7 min on 16 vCPUs (Intel Xeon).", "pydefect, finite-size charge corrections, 46 runs: 2 to 8 s each on 4 vCPUs, summing to 1.9 min.", "Its runs, timed or not, include those on the perfect crystal, and any on an element, but not those behind its hull of competing phases."]}}